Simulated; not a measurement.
{"formula": "GeV2O4F2", "space_group": "Pnma", "property": "electronic permittivity and Born charges", "method": {"name": "HSE06 perturbation theory, with the ions held, on the structure from r²SCAN+U (U = 1 eV on V), in its magnetic order", "program": "dft", "known_error": "In our tests of HSE06 on 15 magnetic insulators, beside four in which it gave no value or didn't finish, the electronic permittivity was typically 6% from the measured one, and no crystal's mean error was much over 10%, except in two compounds of Eu, whose values were 20 and 51% too high."}, "notes": ["The indices and the reflectance, at normal incidence, hold well below the gap and above the vibrations, and the polarisability is by Clausius and Mossotti's relation. A single permittivity is a mean over directions, and the single index and the reflectance follow from the mean electronic permittivity. The principal indices are listed lowest first, and the birefringence is their spread.", "Tensors have x along a and y in the plane of a and b, and a Born tensor is that of the atom at its site's listed position, with a row for each direction of the field. An element's sites are numbered in the structure's order.", "The structure's stability wasn't tested in HSE06.", "The remaining notes are on the crystal's structure and ground state.", "In our tests on oxides, the gap in r²SCAN with a U missed measured ones by 0.5 eV on average, and was about as often too wide as too narrow.", "r²SCAN+U can choose the wrong magnetic order, or give one to a crystal that really has none."], "caution": "Some of these results are doubtful; see the notes after them.", "values": {"electronic_permittivity": 3.5, "refractive_index": 1.87, "principal_refractive_indices": [1.85, 1.876, 1.887], "birefringence": 0.037, "reflectance_below_the_gap": 0.092, "electronic_polarisability_Å3_per_formula_unit": 11.2, "electronic_permittivity_tensor": [[3.52, 0, 0], [0, 3.56, 0], [0, 0, 3.42]], "born_charges_e": [{"site": "Ge", "mean": 3.76, "tensor": [[3.81, 0, 0.15], [0, 3.32, 0], [-0.15, 0, 4.16]]}, {"site": "V", "mean": 3.55, "tensor": [[3.66, -0.02, -0.28], [-0.21, 3.61, -0.03], [-0.05, -0.53, 3.38]]}, {"site": "O1", "mean": -1.98, "tensor": [[-2.88, 0, 0.61], [0, -1.84, 0], [0.58, 0, -1.23]]}, {"site": "O2", "mean": -2.18, "tensor": [[-1.77, 0, 0.92], [0, -2.2, 0], [1.03, 0, -2.56]]}, {"site": "O3", "mean": -2.02, "tensor": [[-1.78, 0.18, 0.54], [0.14, -2.17, 0.62], [0.57, 0.61, -2.12]]}, {"site": "F", "mean": -1.33, "tensor": [[-1.46, 0.51, 0.74], [0.57, -1.08, -0.52], [0.66, -0.41, -1.45]]}]}, "structure": {"cell": {"a": 9.4, "b": 8.972, "c": 4.9}, "sites": [["Ge", "4c", 0.058, 0.25, 0.102], ["V", "8d", 0.1302, 0.5849, 0.4106], ["O", "4c", 0.2418, 0.25, 0.0528], ["O", "4c", 0.4662, 0.25, 0.7136], ["O", "8d", 0.0048, 0.0909, 0.2871], ["F", "8d", 0.2523, 0.5633, 0.0891]], "relaxed_in": "r²SCAN+U (U = 1 eV on V)", "starting_structure": "a measured one from the Crystallography Open Database"}, "ground_state": {"method": "r²SCAN+U", "program": "dft", "energy_above_hull_meV_per_atom": 0, "magnetic_order": "antiferromagnetic"}, "notes_on_the_results": {"notes": ["Where the gap without exact exchange is narrow or closed, as it is here, HSE06's electronic permittivity can be far off."]}, "run_times": {"this_property": ["HSE06 single point (36 atoms, 24 k-points, spin-polarised): 36 min on 16 vCPUs (AMD EPYC).", "HSE06 DFPT permittivity and Born charges with their ground state (36 atoms, 24 k-points, spin-polarised): 83 min on 32 vCPUs (AMD EPYC).", "Together these used 54 vCPU-hours."]}}